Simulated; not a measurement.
{"formula": "Cu3Au2", "space_group": "C2/m", "property": "optical response and colour of a metal", "method": {"name": "r²SCAN", "program": "dft", "known_error": "In our tests on 21 metals, its reflectance near 633 nm missed the measured one by 4 percentage points in the median, but by 19 to 28 in copper, TiN and AuAl₂, and in an earlier test by 38 in VN."}, "notes": ["The spectrum is that of independent particles, without local fields or spin–orbit coupling. The free electrons' damping isn't calculated, but taken as 0.1 eV. The transitions between bands are smeared by 0.1 eV, and their lifetimes, which would smooth peaks and dips, are left out.", "A reflectance is a flat surface's at normal incidence, and the colour is that of its mirror reflection in daylight. They and ε are means over polarisations. The film is free-standing and has that mean ε, and the sunlight is AM1.5G. The sphere is far smaller than the wavelength, and a value for a range is a mean over photon energy.", "r²SCAN puts the filled d bands of Cu and Au too high, so any transitions from them begin too low, in a true metal by some tenths of an eV.", "The lowest plasmon is taken as the first energy at which ε₁ rises through zero with an ε₂ under 2, or under 5 if that zero is sharp."], "structure": {"cell": {"a": 8.503, "b": 3.797, "c": 6.021, "beta": 133.78}, "sites": [["Cu", "2a", 0, 0, 0], ["Cu", "4i", 0.1984, 0, 0.5944], ["Au", "4i", 0.412, 0, 0.2022]], "relaxed_in": "r²SCAN", "starting_structure": "a calculated one from the Alexandria database"}, "values": {"unscreened_plasma_energy_of_free_electrons_eV": 8.08, "least_unscreened_plasma_energy_over_polarisations_eV": 7.94, "polarisation_of_plasmon_and_onset": "none, as they are those of the mean ε", "lowest_plasmon_eV": null, "interband_onset_eV": null, "reflectance_percent": {"450 nm": 53, "550 nm": 63, "633 nm": 69, "650 nm": 70}, "permittivity_at_633_nm": {"ε1": -9.7, "ε2": 9.0}, "interband_ε2": {"0.5 eV": 67, "0.75 eV": 29, "1 eV": 10, "1.25 eV": 4.8, "1.5 eV": 2.8, "2 eV": 8.4, "3 eV": 7.4, "5 eV": 5.1}, "plasmonic_quality_−ε1/ε2_at_633_nm": 1.1, "colour_CIELAB": {"L*": 84, "a*": 1, "b*": 10, "C*": 10}, "sunlight_absorbed_by_an_opaque_piece_percent": 22, "daylight_through_a_10_nm_film_percent": 40, "width_of_hyperbolic_range_eV": 0.0, "absorption_of_a_small_sphere_in_water_um2_per_um3": {"400 to 700 nm": 28, "700 to 1350 nm": 1.9}, "mean_interband_ε2_from_800_to_2500_nm": 19}, "ground_state": {"method": "r²SCAN", "program": "dft", "energy_above_hull_meV_per_atom": 18, "magnetic_order": "none"}, "notes_on_the_results": {"notes": ["The free electrons' plasma energy is 8.08 eV (8.2 nearly perpendicular to the ab plane, 8.1 along b and 7.9 at 8° from a). The mean ε₁ first rises through zero at 6.05 eV, but with an ε₂ of 3.9 that is too damped to count as a plasmon. With such a loss a zero counts only if its width is under a fifth of its energy, and this one's width is 5.72 eV. The mean ε has no plasmon up to 22 eV.", "Up to 8 eV, the mean ε₂ of the transitions between bands has a local peak of 8.4 at 2.1 eV. It is already over 1 at 0.3 eV, the lowest energy that is looked at, so no onset is given.", "The absorption of a small sphere of it in water has no strong, clear peak between 0.5 and 5 eV, but rises to 87 μm² per μm³ by 5 eV. The sphere's plasmon needs ε₁ near −3.5 and a small ε₂.", "From 7.75 eV to 8 eV, the highest that is looked at, ε₁ is negative for one polarisation and positive for another, and that is the widest of several such stretches. But to count as hyperbolic it has to be larger in size than ε₂ in both, and no such range is 0.05 eV wide. Within that stretch it comes nearest at 7.99 eV, where ε is −0.10 + 3.1i along b and 0.10 + 3.0i at 10° from a.", "The remaining notes are on the crystal's structure and ground state.", "Another structure of this formula, one from OQMD in space group P4/m, lies 9 meV per atom below the crystal."]}, "run_times": {"this_property": ["r²SCAN single point with independent-particle optics (5 atoms, 864 k-points, 432-point k-mesh for the optics, 73 bands, k·p interpolation between the k-points): 72 s on 4 vCPUs (AMD EPYC)."]}}